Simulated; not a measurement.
{"formula": "BiCo2GaS6", "space_group": "P2_1/m", "property": "effective masses", "method": {"name": "r²SCAN without spin–orbit coupling or phonons, as the bare bands' conductivity masses, averaged over each edge's carriers at 300 K", "program": "The DFT code and BoltzTraP2 26.3.1", "known_error": "We have no test on the edges of a gap that may lie between d levels, whose masses depend strongly on the functional."}, "notes": ["A carrier's mass is the harmonic mean over directions.", "The distance to the next band is the least at one k-point, among the states within 0.1 eV of the edge.", "Spin–orbit coupling on its heavy atoms can change the masses markedly.", "Coordinates of k are in the reciprocal axes of the conventional cell.", "The remaining notes are on the crystal's structure and ground state.", "Without spin–orbit coupling, the gap in r²SCAN of a compound of Pb, Bi or Po can be far wider than the real one, as it is in PbTe and Bi₂Te₃."], "caution": "Some of these results are doubtful; see the notes after them.", "values": {"electron_mass_mₑ": 1.3, "electron_masses_by_direction_mₑ": {"along b": 0.75, "at 6° from [101]": 1.1, "at 10° from [10−1]": 9.0}, "electron_density_of_states_mass_mₑ": 3.0, "effective_density_of_conduction_states_at_300_K_per_cm3": 1.3e+20, "conduction_bottom_at": "near k = (0, 0.32, 0)", "distance_to_the_next_conduction_band_eV": 0.08, "hole_mass_mₑ": 0.79, "hole_masses_by_direction_mₑ": {"normal to the bc plane": 0.61, "along b": 0.69, "along c": 1.4}, "hole_density_of_states_mass_mₑ": 0.76, "effective_density_of_valence_states_at_300_K_per_cm3": 1.7e+19, "valence_top_at": "zone-boundary point k = (0.5, 0, 0)", "distance_to_the_next_valence_band_eV": 0.19}, "structure": {"cell": {"a": 10.392, "b": 3.55, "c": 11.156, "beta": 114.93}, "sites": [["Bi", "2e", 0.0916, 0.25, 0.3599], ["Co", "2e", 0.2511, 0.25, 0.7562], ["Co", "2e", 0.4619, 0.25, 0.3598], ["Ga", "2e", 0.6548, 0.25, 0.9099], ["S", "2e", 0.0622, 0.25, 0.8123], ["S", "2e", 0.2562, 0.25, 0.1592], ["S", "2e", 0.4493, 0.25, 0.7147], ["S", "2e", 0.6269, 0.25, 0.5665], ["S", "2e", 0.6421, 0.25, 0.1064], ["S", "2e", 0.8495, 0.25, 0.3881]], "relaxed_in": "r²SCAN", "starting_structure": "a calculated one from the Open Quantum Materials Database"}, "ground_state": {"method": "r²SCAN", "program": "dft", "energy_above_hull_meV_per_atom": 63, "magnetic_order": "none"}, "notes_on_the_results": {"notes": ["The gap of these bands, 0.49 eV, is well under HSE06's with spin–orbit coupling, 1.09, but HSE06 can overstate the gaps of such compounds, so either may be the nearer."]}, "run_times": {"this_property": ["r²SCAN single point with band energies, 5 runs (20 atoms, 70 k-points): from 14 s (bands at 46 k-points) to 58 s (bands at 320 k-points) on 16 vCPUs (AMD EPYC), summing to 3.3 min.", "r²SCAN single point with band energies (20 atoms, 70 k-points, bands at 1 k-point): 21 s on 4 vCPUs (AMD EPYC).", "BoltzTraP2, band interpolation and Boltzmann transport (20 atoms, 7 bands, 552 irreducible k-points): 6 s on 4 vCPUs (AMD EPYC).", "Together these used 54 vCPU-minutes."]}}